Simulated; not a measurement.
{"formula": "C2S2Cl4", "space_group": "P2_1/c", "property": "band gap", "method": {"name": "HSE06, without phonons or spin–orbit coupling, but for the values that name the coupling", "program": "dft", "known_error": "In our tests on crystals of molecules or rare-gas atoms, HSE06's gap was 2 to 4.6 eV narrower than our G₀W₀'s and 3.8 narrower than one measured band gap, though 0.3 above one edge of absorption."}, "notes": ["HSE06's band edges were sought on its k-mesh, at points where the ground state's bands lie at or near their edges, and where its own levels pointed to a narrower gap. So a place that symmetry doesn't fix is usually taken from those bands, and is only rough.", "Coordinates of k are in the reciprocal axes of the conventional cell."], "structure": {"cell": {"a": 6.296, "b": 5.929, "c": 9.292, "beta": 98.71}, "sites": [["C", "4e", 0.1713, 0.086, 0.0499], ["S", "4e", 0.0842, 0.5669, 0.3814], ["Cl", "4e", 0.2539, 0.1325, 0.5219], ["Cl", "4e", 0.3851, 0.5501, 0.6664]], "relaxed_in": "r²SCAN+rVV10", "starting_structure": "a calculated one from the Materials Project"}, "values": {"band_gap_eV": 4.25, "gap_type": "direct", "valence_top_at": "near k = (0, 0.41, 0)", "conduction_bottom_at": "near k = (0, 0.41, 0)", "least_direct_gap_eV": 4.25, "band_gap_with_spin_orbit_eV": 4.25}, "ground_state": {"method": "r²SCAN+rVV10", "program": "dft", "energy_above_hull_meV_per_atom": 214, "band_gap_eV": 3.13, "magnetic_order": "none"}, "notes_on_the_results": {"notes": ["The valence bands are as high at a point near k = (0.25, 0, 0.35), to within 0.01 eV.", "Spin–orbit coupling doesn't change the gap in r²SCAN on this structure, and so is taken not to change HSE06's."]}, "run_times": {"this_property": ["HSE06 single point with band energies (16 atoms, 18 k-points, bands at 9 k-points): 16 s on 16 vCPUs (Intel Xeon).", "r²SCAN single point (16 atoms, 24 k-points): 9 s on 4 vCPUs (Intel Xeon).", "r²SCAN single point (16 atoms, 120 k-points): 4 s on 16 vCPUs (AMD EPYC).", "r²SCAN single point with band energies (16 atoms, 24 k-points, bands at 77 k-points): 10 s on 16 vCPUs (Intel Xeon).", "r²SCAN single point with band energies, 2 runs (16 atoms, 24 k-points): 12 s (bands at 10 k-points) and 16 s (bands at 26 k-points) on 4 vCPUs (Intel Xeon).", "r²SCAN+SOC single point with band energies (16 atoms, 24 k-points, with a search for the band edges over many further k-points): 13 s on 16 vCPUs (Intel Xeon).", "Together these used 14 vCPU-minutes.", "Of these, the runs added for a study of the band edges with spin–orbit coupling (methods run: r²SCAN, r²SCAN+SOC) used 9.7 vCPU-minutes.", "A calculation may also rest on runs that weren't added for it."]}}